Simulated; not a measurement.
{"formula": "Sr6CaSn(BO3)6", "space_group": "R-3", "property": "surface energy and band edges", "of": {"face": "(1 1 -2 0)", "termination": "O, with half a plane of Sr at 0.11 Å and Sr at 0.74 Å beneath it as cut"}, "method": {"name": "r²SCAN on a slab, with HSE06 for the band edges that are marked so", "program": "dft", "known_error": "In our tests on ten faces, ionisation energies were on average 0.4 eV off in HSE06 and 0.8 in r²SCAN, and up to 1.1 and 1.7 too low (MgO), and seven faces' affinities 0.3 and 0.4 eV off on average, and up to 0.9 and 1.2; the surface energy is untested."}, "notes": ["The band edges are the crystal's own, and leave out the face's states in the gap.", "The cut isn't flat, but goes round some atoms.", "The cut breaks 27.5 Sr–O (2.50 to 3.03 Å) bonds per nm², for the two new faces together.", "The slab is bare and stoichiometric. A learned potential (PET-OMat) chose its cut and starting positions, from which r²SCAN relaxed it, with its middle held. A reconstruction may have been missed.", "The values leave out spin–orbit coupling.", "The remaining notes are on the crystal's structure and ground state.", "The gap in r²SCAN is typically 20 to 30% too narrow, by our tests."], "caution": "Some of these results are doubtful; see the notes after them.", "structure": {"cell": {"a": 12.309, "c": 9.203}, "sites": [["Sr", "18f", 0.034, 0.466, 0.3078], ["Ca", "3a", 0, 0, 0], ["Sn", "3b", 0, 0, 0.5], ["B", "18f", 0.0575, 0.1929, 0.2402], ["O", "18f", 0.0091, 0.2636, 0.188], ["O", "18f", 0.031, 0.8675, 0.1598], ["O", "18f", 0.0362, 0.1587, 0.388]], "relaxed_in": "r²SCAN", "starting_structure": "a calculated one from the Materials Cloud three-dimensional crystals database, as copied in the data set Massive Atomic Diversity", "slab": {"atoms": 96, "thickness_A": 18.5, "surface_cell": {"a": 7.74, "b": 9.2, "gamma": 66.7}}}, "values": {"surface_energy_J_per_m2": 0.98, "ionisation_energy_eV": 4.42, "electron_affinity_eV": -0.33, "ionisation_energy_hse06_eV": 5.23, "electron_affinity_hse06_eV": -0.65, "filled_surface_states_above_valence_top_eV": 0.44, "tensile_surface_stress_averaged_over_directions_N_per_m": 0.3, "outer_atoms_move_out_from_slab_middle_A": {"O": -0.04}}, "ground_state": {"method": "r²SCAN", "program": "dft", "energy_above_hull_meV_per_atom": 0, "magnetic_order": "none"}, "notes_on_the_results": {"notes": ["Relaxing moves Sr atoms by up to 1.3 Å, so the values are of a face that has rearranged, and may no longer end as it was cut.", "The slab's lowest empty level lies 0.9 eV below the crystal's conduction band. It isn't counted as a state of the face, since it is bound by under 0.7 eV, if at all, and so probably spreads into the vacuum."]}, "run_times": {"this_property": ["The learned potential PET-OMat, first guess at the structure, which DFT may not use (32 atoms): 12 s on 4 vCPUs (AMD EPYC).", "The learned potential PET-OMat, screening and relaxations of candidate slabs, 5 runs: from 13 s (at most 128 atoms) to 21 min (at most 128 atoms, 12 faces) on 16 vCPUs (AMD EPYC), summing to 46 min.", "r²SCAN relaxation in a fixed cell, 6 runs (cell with vacuum): from 37 s (64 atoms, 6 k-points, 6 steps) to 3.3 min (256 atoms, 3 k-points, 7 steps) on 16 vCPUs (AMD EPYC), summing to 9.3 min.", "r²SCAN single point, 10 runs (cell with vacuum): from 17 s (64 atoms, 4 k-points) to 1.9 min (256 atoms, 3 k-points) on 16 vCPUs (AMD EPYC), summing to 8.5 min.", "r²SCAN single point, 3 runs (32 atoms): from 21 s (30 k-points) to 28 s (36 k-points) on 4 vCPUs (AMD EPYC), summing to 73 s.", "r²SCAN single point with band energies, 3 runs (cell with vacuum): from 91 s (96 atoms, 9 k-points, bands at 17 k-points) to 5.9 min (256 atoms, 3 k-points, bands at 11 k-points) on 16 vCPUs (AMD EPYC), summing to 9.7 min.", "r²SCAN single point with band energies (32 atoms, 3×3×3 k-mesh, bands at 1 k-point): 15 s on 4 vCPUs (AMD EPYC).", "HSE06 single point with band energies (32 atoms, 3×3×3 k-mesh, bands at 1 k-point): 32 s on 16 vCPUs (AMD EPYC).", "HSE06 single point, 3 runs (cell with vacuum): from 48 s (64 atoms, 4 k-points) to 5.5 min (160 atoms, 2 k-points) on 16 vCPUs (AMD EPYC), summing to 7.4 min.", "Together these used 22 vCPU-hours.", "These runs were for 3 cuts of its faces together."]}}